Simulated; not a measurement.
{"formula": "YMgNi2Ge2", "space_group": "P-3m1", "property": "optical response and colour of a metal", "method": {"name": "r²SCAN", "program": "dft", "known_error": "In our tests on 21 metals, its reflectance near 633 nm missed the measured one by 4 percentage points in the median, but by 19 to 28 in copper, TiN and AuAl₂, and in an earlier test by 38 in VN."}, "notes": ["The spectrum is that of independent particles, without local fields or spin–orbit coupling. The free electrons' damping isn't calculated, but taken as 0.1 eV. The transitions between bands are smeared by 0.1 eV, and their lifetimes, which would smooth peaks and dips, are left out.", "A reflectance is a flat surface's at normal incidence, and the colour is that of its mirror reflection in daylight. They and ε are means over polarisations. The film is free-standing and has that mean ε, and the sunlight is AM1.5G. The sphere is far smaller than the wavelength, and a value for a range is a mean over photon energy. The dip is the lowest clear local minimum from 390 to 750 nm, and its place is only rough.", "The lowest plasmon is taken as the first energy at which ε₁ rises through zero with an ε₂ under 2, or under 5 if that zero is sharp. The strongest peak of energy loss can lie far higher. Over 8 eV ε₁ often grazes zero, so the plasmon can be many eV wide, and another zero could have counted. Its energy hasn't been tested against measurement."], "values": {"unscreened_plasma_energy_of_free_electrons_eV": 5.21, "least_unscreened_plasma_energy_over_polarisations_eV": 3.98, "polarisation_of_plasmon_and_onset": "across c", "lowest_plasmon_eV": 16.25, "interband_onset_eV": null, "reflectance_percent": {"450 nm": 34, "550 nm": 42, "633 nm": 47, "650 nm": 48}, "permittivity_at_633_nm": {"ε1": -1.5, "ε2": 11}, "dip_in_reflectance": {"wavelength_nm": 420, "reflectance_percent": 34}, "interband_ε2": {"0.5 eV": 41, "0.75 eV": 25, "1 eV": 21, "1.25 eV": 15, "1.5 eV": 12, "2 eV": 10, "3 eV": 8.4, "5 eV": 9.8}, "plasmonic_quality_−ε1/ε2_at_633_nm": 0.14, "colour_CIELAB": {"L*": 71, "a*": 1, "b*": 9, "C*": 9}, "sunlight_absorbed_by_an_opaque_piece_percent": 45, "daylight_through_a_10_nm_film_percent": 41, "width_of_hyperbolic_range_eV": 0.0, "absorption_of_a_small_sphere_in_water_um2_per_um3": {"400 to 700 nm": 21, "700 to 1350 nm": 8.3}, "mean_interband_ε2_from_800_to_2500_nm": 21}, "structure": {"cell": {"a": 4.116, "c": 6.663}, "sites": [["Y", "1a", 0, 0, 0], ["Mg", "1b", 0, 0, 0.5], ["Ni", "2d", "1/3", "2/3", 0.3253], ["Ge", "2d", "1/3", "2/3", 0.7186]], "relaxed_in": "r²SCAN", "starting_structure": "a calculated one from the Alexandria database"}, "ground_state": {"method": "r²SCAN", "program": "dft", "energy_above_hull_meV_per_atom": 10, "magnetic_order": "none"}, "notes_on_the_results": {"notes": ["The free electrons' plasma energy is 5.21 eV (5.7 across c and 4.0 along c). The plasmon is given for light polarised across c, where the crystal conducts best. That polarisation's ε₁ first rises through zero at 2.41 eV, but with an ε₂ of 9.2 that is too damped to count as a plasmon. The lowest zero that is sharp, or has little loss, is the plasmon at 16.25 eV.", "Up to 8 eV, the mean ε₂ of the transitions between bands has a local peak of 11 at 3.5 eV. For light polarised across c, the ε₂ of the transitions between bands is already over 1 at 0.3 eV, the lowest energy that is looked at, so no onset is given. A clear window, in which it stays under 1 just above the plasmon, is looked for only where the plasmon lies under 5 eV.", "The absorption of a small sphere of it in water has no strong, clear peak between 0.5 and 5 eV, but rises to 50 μm² per μm³ by 5 eV. The sphere's plasmon needs ε₁ near −3.5 and a small ε₂.", "From 4.88 eV to 5.55 eV, ε₁ is negative for one polarisation and positive for another, and that is the widest of several such stretches. But to count as hyperbolic it has to be larger in size than ε₂ in both, and no such range is 0.05 eV wide. Within that stretch it comes nearest at 5.28 eV, where ε is −1.4 + 8.9i across c and 0.84 + 8.5i along c."]}, "run_times": {"this_property": ["r²SCAN single point with independent-particle optics (6 atoms, 756 k-points, 89 bands, k·p interpolation between the k-points): 55 s on 4 vCPUs (AMD EPYC)."]}}